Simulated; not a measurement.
{"formula": "SrFe2Si2", "space_group": "I4/mmm", "property": "magnetic ground state among collinear orders", "method": {"name": "r²SCAN", "program": "dft", "known_error": "On metals of V to Ni other than oxides and halides in our tests, it told rightly whether a magnet has a net moment or is an antiferromagnet in 82 of 96, made strong magnets' net moments 14% too large on average, and gave moments to 13 of 22 that have no magnetic order. Its competing phases and elements may have used any of our builds. Put on one zero, their energies agreed within 0.13 meV per atom in nine of ten, but about one magnetic run in fifty ended in another state."}, "notes": ["The moments are spins alone, and a site's is that within a sphere whose radius is about 0.4 of its atom's shortest bond.", "r²SCAN puts the magnetic metals Cr, Fe and Co too low in energy beside many of their compounds, so one that has been made can seem unstable, most of all where that element is among its competing phases.", "Plain r²SCAN's moments in the antiferromagnetic metals that we tested were about right where the measured ones are large, but 1 to 2 μB too high where those are about 2 μB or less. Plain r²SCAN also gives moments, small or large, to many metals that have no magnetic order."], "caution": "Some of these results are doubtful; see the notes after them.", "values": {"magnetic_order": "antiferromagnetic", "kind_of_order_is_decided_in_this_method": true, "net_moment_μB_per_formula_unit": 0.0, "site_moments_μB": {"Fe": [2.12, -2.12]}, "list_of_orders_from_another_structure_or_filling": [{"order": "the ground state's order (spins opposed in all of the Fe–Fe pairs at 2.92 Å and all at 5.19 Å)", "energy_meV_per_magnetic_atom": -117}, {"order": "spins opposed in half of the Fe–Fe pairs at 2.92 Å and none at 5.19 Å", "energy_meV_per_magnetic_atom": -72}, {"order": "spins opposed in all of the Fe–Fe pairs at 2.92 Å and none at 5.19 Å", "energy_meV_per_magnetic_atom": -70}, {"order": "spins opposed in half of the Fe–Fe pairs at 2.92 Å and all at 5.19 Å", "energy_meV_per_magnetic_atom": -65}, {"order": "parallel spins", "energy_meV_per_magnetic_atom": 0}]}, "structure": {"cell": {"a": 4.136, "c": 10.387}, "sites": [["Sr", "2a", 0, 0, 0], ["Fe", "4d", 0, 0.5, 0.25], ["Si", "4e", 0, 0, 0.3503]], "relaxed_in": "r²SCAN", "starting_structure": "a calculated one from the Open Quantum Materials Database"}, "ground_state": {"method": "r²SCAN", "program": "dft", "energy_above_hull_meV_per_atom": 108}, "notes_on_the_results": {"notes": ["By their coarse meshes of k-points, the list's energies can be several meV off.", "The runs in the list of orders had another structure, spin state or filling of the orbitals than the ground state, so their energies don't measure the coupling of its spins.", "Another structure of this formula, one built by analogy with a form of SrCo₂Si₂, in space group I4/mmm too, with much the same sites but 3% smaller in volume, lies 5 meV per atom below the crystal.", "Spins are opposed in all of the Fe–Fe pairs at 2.92 Å and in none at 4.14 Å. The spins form alternating (101) layers, 1.9 Å apart.", "This is the lowest state found from 22 collinear starts. The list's distances and energies, per Fe, are from rougher runs with fewer k-points, on one structure close to the final one. With the two compared states relaxed and with the full k-points, this state lies 32 meV per Fe below parallel spins. The list leaves out further states, from −21 up.", "Parallel spins gain 74 meV per Fe when they are relaxed from the opposed order's symmetrised structure and larger moments. That shifts atoms by up to 0.21 Å, and the gain includes any tilts or other moves that come with it. The comparison of the orders is with that state."]}}